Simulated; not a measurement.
{"formula": "InGaAlSb3", "space_group": "Imm2", "property": "point defect", "of": {"defect": "Mg on Al's site"}, "method": {"name": "HSE06 supercell at one k-point, with the atoms held where r²SCAN+rVV10 left them after a search in PBEsol, and corrected for its size", "program": "VASP 6.6.1, with our DFT code for the band gap and the permittivities, and pydefect 0.10.1 for the correction"}, "notes": ["Charges from +1 to −1 were calculated, in a supercell of 54 atoms whose images lie 13.3 Å apart. There, at one mean-value k-point, away from Γ, VASP relaxed eight defect structures with PBEsol, and then, with r²SCAN+rVV10, the best at each charge that the defect held. A relaxation stops, often at its first step in the second functional, once it is predicted to gain under 4 meV more in the first or 8 meV in the second, and that gain is counted. One that runs out of steps may have up to 50 meV left. The size correction (after Kumagai and Oba) uses a static permittivity of 14.6 to 14.9 by axis.", "Only the nearest neighbours are listed, so longer bonds may be left out.", "A shallow level's depth isn't the hybrid's own, since the model takes its mass and permittivity from the study in r²SCAN.", "The remaining notes are on the crystal's structure and ground state.", "Without spin–orbit coupling, a narrow gap in r²SCAN+rVV10 of a compound of Sb, Te, Hg or Tl can be too wide as well as too narrow.", "With spin–orbit coupling a gap in r²SCAN+rVV10 is usually too narrow, so it needn't be nearer the real one than the gap without."], "caution": "Some of these results are doubtful; see the notes after them.", "values": {"host_band_gap_eV": 0.95, "stable_charges": [0, -1], "transition_levels": [{"charges": "0/-1", "above_valence_band_eV": 0.02, "below_conduction_band_eV": 0.93, "kind": "shallow acceptor"}]}, "structure": {"cell": {"a": 4.417, "b": 4.424, "c": 18.834}, "sites": [["In", "2a", 0, 0, 0], ["Ga", "2a", 0, 0, 0.3305], ["Al", "2a", 0, 0, 0.6705], ["Sb", "2b", 0, 0.5, 0.2509], ["Sb", "2b", 0, 0.5, 0.5911], ["Sb", "2b", 0, 0.5, 0.9095]], "relaxed_in": "r²SCAN+rVV10", "starting_structure": "a calculated one from the Materials Project"}, "ground_state": {"method": "r²SCAN+rVV10", "program": "our DFT code", "energy_above_hull_meV_per_atom": 13, "magnetic_order": "none"}, "notes_on_the_results": {"notes": ["VASP then ran HSE06 on two of the defect's structures and on the perfect cell, with the atoms held. Those are the states that were stable in r²SCAN or might become so, and the hybrid hasn't tested any other charge. The valence-band top is the perfect cell's highest level, moved by r²SCAN's step from its k-point to the true top, and the gap of 0.9 eV is HSE06's by our DFT code. These values leave out spin–orbit coupling, which narrows the ground state's gap by 0.20 eV.", "As the Fermi level rises through the gap, the defect's charge goes from 0 to −1. (0/−1) is shallow: no deeper state of its hole was found, and a hydrogen-like model with a calculated band mass of 0.34 free-electron masses binds it by roughly 0.021 eV. No positive state was found to be stable in the gap.", "Counting from the valence-band top, the study from r²SCAN+rVV10's energies, in the same gap, has (0/−1) shallow, about 0.021 eV from the valence-band top by a hydrogen-like model.", "At a charge of −1, it has 4 Sb at 2.73 Å, where Al had 4 Sb at 2.67 Å.", "In HSE06 some of the charge is in a band at a charge of 0, so that state is left out.", "These further numbers aren't settled. A state at a charge of 0 isn't counted, since some of the charge is in a band. If it is counted, then by HSE06's own states, at 0 and −1, (0/−1) lies 0.10 eV above the valence-band top. The energy of so spread a hole depends on the cell. At its one k-point, the perfect crystal's highest filled level lies 0.17 eV below the valence-band top, and the hole gains up to 0.08 eV by exchange with itself."], "on_the_method": {"known_error": "Only two deep acceptors' levels were checked, which were 0.06 and 0.13 eV deeper than measured."}}, "run_times": {"this_property": ["Our DFT code, r²SCAN single point, 2 runs (6 atoms): 11 s (48 k-points) and 31 s (200 k-points) on 4 vCPUs (AMD EPYC).", "Our DFT code, r²SCAN single point with band energies, 2 runs (6 atoms, 147 k-points): 13 s (bands at 4 k-points) and 29 s (bands at 110 k-points) on 4 vCPUs (AMD EPYC).", "Our DFT code, HSE06 single point with band energies (6 atoms, 72 k-points, bands at 2 k-points): 49 s on 16 vCPUs (AMD EPYC).", "Our DFT code, r²SCAN single point with band energies (6 atoms, 147 k-points, bands at 4 k-points): 10 s on 4 vCPUs (AMD EPYC).", "Our DFT code, r²SCAN DFPT Γ-point phonons, permittivity and Born charges with their ground state (6 atoms, 200 k-points, further k-points of its own for the field's response): 73 s on 16 vCPUs (AMD EPYC).", "pydefect, finite-size charge corrections, 8 runs: 2 to 3 s each on 4 vCPUs, summing to 19 s.", "Its runs, timed or not, include those on the perfect crystal, and the semilocal search for the defect's structures."]}}